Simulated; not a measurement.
{"formula": "MoN", "space_group": "P6_3/mmc", "property": "dilute substitutional solute", "of": {"solute": "B", "on_the_site_of": "N"}, "method": {"name": "r²SCAN supercell, relaxed in a fixed cell and corrected for its strain", "program": "dft", "known_error": "In pure non-magnetic metals, plain r²SCAN missed 22 measured heats of solution by 0.13 eV on average and up to 0.5, 32 changes of volume by 0.6 Å³ and up to 3.8, with transition metals' the worst, and 18 bindings with a vacancy by 0.07 eV and up to 0.2, and all three heats at saturation were 0.3 to 0.7 eV too high; no compound was checked."}, "notes": ["One atom of B took the place of one of N in a supercell of 96 atoms that repeats every 9.9 Å, and the atoms were relaxed in the fixed cell.", "No site between the atoms was calculated. Each relaxation kept its starting symmetry, so a lower form with less would have been missed. Zero-point motion and the entropy of vibrations are left out."], "caution": "The crystal's structure or ground state is in some doubt; see the notes after the results.", "structure": {"cell": {"a": 2.846, "c": 11.392}, "sites": [["Mo", "2a", 0, 0, 0], ["Mo", "2b", 0, 0, 0.25], ["N", "4f", "1/3", "2/3", 0.1302]], "relaxed_in": "r²SCAN", "starting_structure": "a calculated one from the Materials Project"}, "values": {"replaces": "N", "heat_of_solution_from_its_element_eV": -0.98, "chemical_potential_of_the_replaced_atom_for_that_heat_from_its_element_eV": -1.09, "heat_of_solution_at_saturation_eV": 0.69, "change_of_volume_Å3_per_solute_atom": 1.9}, "ground_state": {"method": "r²SCAN", "program": "dft", "energy_above_hull_meV_per_atom": 47, "magnetic_order": "none"}, "notes_on_the_results": {"notes": ["Its heat of solution on N is −0.98 eV, counted from α-rhombohedral B (space group R-3m), so dissolving it gives off heat. That is for the growth of the host that favours the solute most, with a chemical potential, counted from the element at 0 K, of −1.09 eV for N, in equilibrium with elemental Mo. At saturation the heat on N is 0.69 eV, with chemical potentials, counted from the elements at 0 K, of −1.67 eV for B and −1.09 eV for N, in equilibrium with elemental Mo and solid BN from the Materials Project. The higher that is, the less dissolves there. The other elements' sites weren't calculated, and may be cheaper. The host lies 47 meV per atom above its competing phases, which set the chemical potentials. Its own atoms' are on average that much higher, and one element's may be several times that, which would shift the heats.", "Relaxing moves the nearest atoms: 6 Mo by 0.01 Å outwards on average. By the cell's stress and the host's bulk modulus, each atom of B would swell the crystal by 1.9 Å³, or 19% of a mean atom's volume. No moment was put on the solute.", "The remaining notes are on the crystal's structure and ground state.", "Another structure of this formula, a measured one (COD 1532798) in space group P6_3mc, lies 14 meV per atom below the crystal."]}, "run_times": {"this_property": ["Choice of a supercell: 2 s on 16 vCPUs (Intel Xeon).", "r²SCAN single point, 3 runs (8 atoms, 2,160 k-points): 9 to 11 s each on 4 vCPUs (AMD EPYC), summing to 30 s.", "r²SCAN single point, 2 runs (96 atoms): 95 s (3×3×3 k-mesh, spin-polarised) and 2.8 min (180 k-points) on 16 vCPUs (AMD EPYC).", "r²SCAN relaxation in a fixed cell, 2 runs (96 atoms, 3×3×3 k-mesh): 66 s (5 steps) and 91 s (4 steps) on 16 vCPUs.", "Together these used 1.9 vCPU-hours.", "Its runs, timed or not, include those on the perfect crystal, but not any shared ones behind its elements' energies and its competing phases."]}}